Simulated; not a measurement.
{"fragment": "AlCl3", "formula": "AlCl3", "face": "IrAl(110)", "about": "Part of a network of reactions for the thermal atomic layer deposition of IrAl on itself. The slab was cut from the crystal at rev-vdW-DF2's lattice (a = 3.006 Å), and is 6.5 Å thick, with its lowest 50% of atoms held and Al and Ir outermost. In rev-vdW-DF2 it had the lowest surface energy, by only 1 to 3%, of 8 endings of 5 low-index faces that aren't polar, each in its smallest cell, at chemical potentials midway between those of the film's equilibria with its two neighbouring solids. In rev-vdW-DF2's tests of this slab with Cl, CO and an adatom, a finer k-mesh than the energies' moved an energy of adsorption by up to 0.04 eV (2.2%), a wider cell (where the site was the same) by 0.02 eV (1.0%), and more held layers by 0.08 eV (4.1%), where the percentages are of those energies' mean size.", "method": "Plane-wave PAW DFT. rev-vdW-DF2 made the structures and vibrations, from starts that learned potentials proposed, and r²SCAN+rVV10, optB88-vdW and RPBE are single points on those structures. optB88-vdW is close kin to rev-vdW-DF2, so their agreement shows little, and RPBE has no dispersion, so it binds large fragments too weakly. A star marks what is adsorbed. Each fragment is alone in its cell on a clean face, where a film that grows is crowded and rough. Energies are electronic, with no zero-point energy unless they say so. The slab is Al32Ir32, with its lowest 32 atoms held, in a cell of 1.02 nm² by 22.5 Å, with a dipole correction. Its k-mesh is 2×2 shifted for structures and 3×3 for energies, which are extrapolated from a Gaussian smearing of 0.2 eV. Each energy had a search for lower electronic states. rev-vdW-DF2's also tested for a magnet, and the other methods have spin only where it found one. Free molecules and solids were relaxed in rev-vdW-DF2 too, in cells and meshes of their own, and each method has one cutoff for them and the slab. Atoms count as bonded within 1.22 times the sum of their covalent radii plus 0.1 Å, and hollows of different stacking aren't told apart. Wavenumbers are with the slab held still, so by the reduced mass the stretch of a bond to one of its atoms is too low, by up to about half where that atom is much the lighter.", "search": "The learned potential PET-MAD relaxed 112 starts, which were made by bringing the free molecule down onto the face, and as that could put its centre on the slab, 48 more that were docked. It then tried 64 changes to the lowest. Another learned potential relaxed 144 more starts. DFT relaxed 5 of the proposed structures.", "known_errors": ["Against 9 binding energies of H, O and small molecules on Ru, Rh and Ir, derived from measurements, the mean absolute error was 0.33 eV (29% of the mean size) in rev-vdW-DF2, 0.49 (43%) in r²SCAN+rVV10, 0.33 (29%) in optB88-vdW and 0.29 (25%) in RPBE. In rev-vdW-DF2, all of them were too strong. RPBE's error is mostly that of NH₃ and two alkanes, which it binds too weakly or not at all. In rev-vdW-DF2, 7 differences between them of over 0.2 eV (0.61 on average) were 25% off, and 100% had the right sign. So rev-vdW-DF2 missed our pass mark (0.2 eV and 25%, with differences under 50% off and 85% right in sign). Trends between faces are barely tested. No measured case had a halogen, a precursor or a large ligand, or was on Mo or a compound.", "In all 26 whole reactions that were checked against tabulated enthalpies (of metal halides, carbonyls and RuO₄), all four methods put the way from the gaseous precursor to the film too far uphill, by a mean 1.6 to 1.9 eV a molecule (47% to 57% of the mean size). Their spread doesn't show this error, and how it's shared among the steps is unknown.", "A random 75 early fragments were searched again, about three times as hard and from another seed. In rev-vdW-DF2 that found a state over 0.1 eV lower (3% of a mean formation energy) in 6 of them, by at most 0.8 eV. The larger ones among them had had about 50 to 65 starts on PET-MAD, where later ones have 112."], "first_starts_that_became_something_else_on_PET-MAD": {"AlCl2* + Cl*": 5}, "adsorption_energy_eV": {"reaction": "AlCl3(g) → AlCl3*", "rev-vdW-DF2": -2.08, "r²SCAN+rVV10": -2.29, "optB88-vdW": -2.08, "RPBE": -1.08, "range": "1.21 eV, 64% of their mean size (0.21 eV without RPBE)", "signs": "agree"}, "formation_energy_eV": {"reaction": "Al(solid) + 3 HCl(g) → AlCl3* + 1.5 H2(g)", "rev-vdW-DF2": -5.08, "r²SCAN+rVV10": -5.41, "optB88-vdW": -5.36, "RPBE": -3.97, "range": "1.44 eV, 29% of their mean size (0.33 eV without RPBE)", "signs": "agree"}, "desorption": {"about": "Whole, by detailed balance with an ideal gas, assuming that every collision sticks with no barrier, on 15 sites a nm². It may react sooner. The adsorbate's atoms vibrate harmonically on a rigid slab, with imaginary modes and those under 50 cm⁻¹ raised to that, which understates the entropy of what is loosely bound.", "°C": [200, 300, 400], "rev-vdW-DF2_zero_point_change_on_adsorbing_eV": 0.02, "free_energy_of_adsorption_at_10_Pa_eV": {"rev-vdW-DF2": [-0.8, -0.55, -0.3], "r²SCAN+rVV10": [-1.02, -0.77, -0.52], "optB88-vdW": [-0.81, -0.55, -0.31], "RPBE": [0.19, 0.45, 0.69]}, "log10_rate_constant_per_s": {"rev-vdW-DF2": [-4.7, -1.1, 1.5], "r²SCAN+rVV10": [-7.0, -2.9, -0.1], "optB88-vdW": [-4.7, -1.1, 1.5], "RPBE": [5.9, 7.7, 9.0], "range": [12.9, 10.6, 9.1], "range_without_RPBE": [2.3, 1.8, 1.6]}}, "in_rev-vdW-DF2": {"bonded": "Al to 1 Al and 1 Ir; Cl to 1 Ir; Cl to 1 Al", "bonds_to_the_slab_Å": {"Al1–Ir(s)": [2.44], "Al1–Al(s)": [3.0], "Cl2–Ir(s)": [2.55], "Cl3–Al(s)": [2.46]}, "own_bonds_Å": {"Al1–Cl2": 2.32, "Al1–Cl3": 2.27, "Al1–Cl4": 2.12}, "bader_charge_e": -0.06, "bader_charges_e": {"Al1": 2.24, "Cl2": -0.66, "Cl3": -0.83, "Cl4": -0.81}, "work_function_eV": {"clean": 5.22, "with_it": 5.81}, "d_band_centre_of_the_bonded_atoms_when_clean_eV": -1.69, "largest_move_of_a_slab_atom_Å": 0.23, "wavenumbers_cm-1": "43 54 59 87 136 144 157 185 231 310 356 522", "poses_and_their_eV_above_it_on_the_structures_mesh": [["Al to 1 Al and 1 Ir; Cl to 1 Ir; Cl to 1 Al", 0.0], ["Al to 1 Al and 1 Ir; Cl to 1 Al; Cl to 1 Ir", 0.0], ["Al to 1 Ir; Cl to 1 Ir; Cl to 1 Al", 0.09], ["Al to 1 Al and 1 Ir; Cl to 1 Ir; Cl to 1 Al and 1 Ir", 0.12]], "structure_Å": "Al1 0.00 0.00 2.18; Cl2 -0.67 -2.22 2.28; Cl3 -2.08 0.80 2.65; Cl4 1.30 0.34 3.81; Al(s) -2.20 0.53 0.21; Ir(s) 0.45 0.45 -0.18; Ir(s) -1.33 -1.95 -0.16"}, "run_times": ["a search for a fragment's poses with the learned potential PET-MAD (68 atoms): 515 s on 16 vCPUs (AMD EPYC).", "relaxations with a learned potential, and not DFT (68 atoms): 19 s on one shared H100.", "rev-vdW-DF2 relaxation of a slab, 6 runs (64 to 68 atoms): 18 to 74 s each on 16 vCPUs (AMD EPYC).", "rev-vdW-DF2 single point on a slab, with a search for lower electronic states, 4 runs (64 to 68 atoms): 18 to 173 s each on 16 vCPUs (AMD EPYC).", "r²SCAN+rVV10 single point on a slab, with a search for lower electronic states, 2 runs (64 to 68 atoms): 67 to 92 s each on 16 vCPUs (AMD EPYC).", "optB88-vdW single point on a slab, with a search for lower electronic states, 2 runs (64 to 68 atoms): 24 to 48 s each on 16 vCPUs (AMD EPYC, Intel Xeon).", "RPBE single point on a slab, with a search for lower electronic states, 2 runs (64 to 68 atoms): 18 to 20 s each on 16 vCPUs (AMD EPYC).", "rev-vdW-DF2 force constants of an adsorbate by finite differences in the DFT code (68 atoms): 306 s on 16 vCPUs (Intel Xeon)."]}